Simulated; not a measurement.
{"material": "amorphous Si₆₆Zr₂₂Al₁₂ oxynitride with 66% N", "nominal_atomic_percent": {"Al": 4.88, "N": 39.16, "O": 20.17, "Si": 26.84, "Zr": 8.95}, "how_its_cells_were_made": "The learned potential PET-MAD-S 1.6 cooled 6 melts of about 100 atoms (starting temperature 3800 to 4300 K) at 84 to 94 K/ps, with its pressure corrected to DFT's, to 45% of their starting temperature, and then to 300 K in a few ps. VASP, in r²SCAN+rVV10 without spin, then relaxed each glass's atoms and volume at 0 K. Springs kept the hot anions from pairing. So fast a quench leaves more disorder than a real glass has, and the composition may really crystallise or unmix.", "cell": "Number 6 of 6. One cell's values scatter about the glass's.", "atoms_in_the_cell": {"Al": 4, "N": 38, "O": 19, "Si": 26, "Zr": 9}, "structure": {"method": "A learned potential's quench, last relaxed in r²SCAN+rVV10 by our DFT code.", "cubic_cell_side_angstrom": 10.633, "positions_angstrom": {"Al": [[0.87, 4.61, 5.26], [2.39, 1.37, 7.61], [1.58, 8.03, 1.03], [7.76, 2.71, 2.33]], "N": [[5.85, 8.41, 0.99], [6.06, 7.33, 8.84], [0.49, 9.44, 1.66], [5.01, 5.9, 4.97], [10.57, 6.34, 9.07], [5.93, 3.33, 2.19], [8.23, 1.89, 8.07], [7.71, 10.37, 9.82], [8.35, 6.81, 7.51], [10.28, 3.31, 4.94], [1.61, 3.91, 1.32], [4.49, 0.56, 10.12], [8.17, 2.19, 0.67], [2.55, 7.21, 4.81], [8.37, 7.2, 10.61], [8.25, 1.65, 3.79], [2.92, 6.97, 1.94], [1.99, 10.4, 6.78], [0.09, 1.79, 2.61], [2.75, 4.23, 6.04], [4.9, 5.15, 7.78], [6.66, 10.17, 7.62], [10.25, 0.69, 10.59], [10.35, 0.86, 5.53], [5.07, 8.22, 6.12], [8.52, 7.84, 2.57], [7.41, 9.28, 5.13], [0.34, 5.96, 6.38], [2.01, 7.73, 7.55], [6.0, 3.03, 9.84], [1.87, 10.14, 9.38], [0.08, 8.58, 5.72], [2.12, 1.01, 0.98], [3.78, 3.09, 0.34], [3.63, 2.57, 8.17], [9.9, 10.36, 7.89], [4.89, 5.39, 0.16], [0.77, 5.52, 3.61]], "O": [[0.81, 1.83, 8.31], [2.4, 5.09, 8.74], [9.49, 4.68, 0.39], [3.3, 4.89, 3.43], [9.42, 4.25, 7.83], [5.1, 3.34, 4.62], [3.4, 2.31, 2.91], [4.1, 9.24, 8.4], [4.64, 8.31, 3.43], [0.32, 6.73, 1.09], [7.65, 6.23, 5.02], [9.48, 9.73, 3.78], [8.41, 4.25, 2.9], [7.19, 5.24, 9.32], [8.47, 10.3, 1.65], [5.57, 0.88, 3.44], [6.55, 6.19, 2.1], [2.24, 7.18, 10.12], [3.27, 9.19, 0.95]], "Si": [[8.14, 0.18, 8.23], [9.57, 9.15, 2.27], [6.24, 9.38, 6.27], [4.53, 2.18, 9.62], [4.34, 8.14, 1.81], [7.69, 6.89, 9.08], [5.54, 5.7, 9.27], [0.34, 0.34, 9.12], [2.57, 9.3, 7.98], [2.62, 2.55, 1.48], [8.58, 0.62, 0.3], [2.28, 6.21, 3.38], [0.55, 0.59, 1.45], [5.34, 3.77, 0.61], [1.26, 7.4, 6.03], [9.86, 6.23, 0.02], [3.45, 4.24, 7.64], [4.96, 2.35, 3.27], [3.0, 10.58, 0.02], [3.95, 4.54, 4.88], [7.31, 7.47, 1.39], [0.26, 10.14, 6.36], [1.58, 6.61, 8.74], [9.79, 5.84, 7.6], [4.26, 7.5, 4.82], [9.98, 1.78, 4.16]], "Zr": [[8.07, 3.32, 9.57], [9.88, 2.35, 6.93], [6.22, 6.48, 6.67], [10.5, 4.13, 2.39], [2.81, 5.27, 0.38], [5.75, 9.5, 9.57], [6.71, 5.09, 3.63], [7.38, 10.55, 3.5], [8.91, 7.94, 4.78]]}}, "density": {"method": "The volume that VASP's r²SCAN+rVV10 gave after the learned potential's quench.", "known_error": "It was 4% from the measured density (root mean square) in 45 oxide glasses and dense films.", "g_per_cm3": 3.45}, "thermal_conductivity": {"method": "Calculated by the harmonic theory of Allen and Feldman, in r²SCAN+rVV10 without spin, by our plane-wave PAW DFT code. That relaxed the cell's atoms again at its volume, to 0.003 eV/Å, and found its force constants by perturbation theory, at 500 eV and Γ. They were interpolated to 4×4×4 wavevectors, with the long-ranged forces of the Born charges. A mode's diffusivity sums its couplings to the others by the heat flux, and we gave that sum's delta function a Gaussian's standard deviation of 1.7 meV, which is four spacings of the lower half of the modes. The modes have Bose–Einstein statistics, and the structure is frozen at every temperature. Anharmonicity, the long free paths of sound waves, any electrons' heat and a film's interfaces are left out.", "known_error": "It usually reads low, and it failed its check on films. For about 55 bulk oxide glasses at room temperature, it gave a median 0.8 of the measured value, and 0.65 to 1.1 for eight in ten. About a quarter of those were measured as diffusivities, which we multiplied by our own heat capacities. For 19 oxide and nitride films the median was 0.8 too, but that range was 0.5 to 1.6, and it predicted the changes between one laboratory's films no better than assuming none. In–Zn and In–Ga–Zn oxides read 0.45 to 0.75, and no oxide of Hf or Zr could be checked. Other temperatures are nearly unchecked, and the cold values can be much lower still, as Si₃N₄'s was at 100 K.", "at_300_k_w_per_m_k": 0.935, "along_x_y_and_z_at_300_k_w_per_m_k": [0.977, 0.878, 0.95], "by_temperature_w_per_m_k": {"100 K": 0.385, "150 K": 0.585, "200 K": 0.736, "250 K": 0.849, "300 K": 0.935, "400 K": 1.05, "500 K": 1.12, "600 K": 1.17}}, "dielectric_response": {"method": "Perturbation theory in r²SCAN+rVV10 by our DFT code, on a shifted 2×2×2 mesh, with the ions' part from the harmonic modes at Γ. One soft mode can dominate that part in a cell.", "known_error": "These weren't themselves checked against measurements. In 356 oxide cells both constants were a median 2% above those of a method in VASP, whose static constant erred by about 25% against measured oxides. That one was 1.6 to 1.8 times too high for five of nine films with much La or Zr, and only 0.4 to 0.6 of the four highest measured constants, those of Nb₂O₅, SrTa₂O₆, LaLuO₃ and a bismuth borate.", "electronic_dielectric_constant": 4.14, "static_dielectric_constant": 12.1, "mean_born_charges_e": {"Al": 2.77, "N": -2.52, "O": -2.18, "Si": 3.26, "Zr": 4.61}}, "run_times": ["r²SCAN+rVV10 relaxation, perturbation theory with a field and Allen–Feldman sums in our DFT code (96 atoms): 355 s on 16 vCPUs (AMD EPYC)."]}